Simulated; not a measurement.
{"formula": "Sr2YTaO6", "space_group": "P2_1/c", "property": "phonon spectrum", "method": {"name": "harmonic phonons by finite displacements in r²SCAN", "program": "The DFT code for the forces and phonopy 4.13 for the interpolation, with our own scripts for the force constants and sums", "known_error": "In our tests of r²SCAN on insulators without moments, the highest optical frequency at Γ, without any longitudinal shift, was typically 1.3% from the measured one (91 crystals) and the entropy at 298 K 1.2% (62), with nine in ten within about 6 and 4%, but one soft polar mode was 30% too low."}, "notes": ["The force constants are from frozen waves at 8 distinct wavevectors, on a superlattice that is at least 11 Å across.", "The LO–TO splitting is from Born charges and ε∞ found by perturbation theory with r²SCAN.", "The sums over the modes are given whether or not the crystal survives to each temperature, and leave out anharmonicity and thermal expansion.", "An instability between the calculated wavevectors could be missed, as could a weak one to a uniform strain.", "The Debye temperature is that of a Debye spectrum with the same mean frequency, and can lie far from the usual one, which rests on the sound waves.", "The dispersion's lines are in the reciprocal axes of the conventional cell, and run from Γ up to the wave that doubles the primitive cell. A point with * is interpolated, which is least sure for the lowest branches, and can make a real mode imaginary. At ζ = 0 the longitudinal modes have their shift for that direction.", "Wavevectors q are in the reciprocal axes of the conventional cell.", "The values leave out spin–orbit coupling.", "The remaining notes are on the crystal's structure and ground state.", "In a wide-gap oxide of Ti, V, Nb, Ta, Mo or W, the gap in r²SCAN is typically 0 to 15% below the measured edge of absorption, by our tests."], "values": {"has_imaginary_modes": false, "highest_frequency_cm-1": 800, "optical_frequencies_at_gamma_cm-1": [87, 94, 100, 100, 104, 110, 117, 118, 122, 126, 126, 141, 142, 144, 152, 154, 161, 178, 183, 201, 202, 206, 210, 216, 226, 232, 235, 243, 248, 263, 268, 276, 292, 298, 305, 319, 348, 351, 365, 378, 406, 417, 422, 438, 449, 502, 509, 511, 521, 525, 530, 567, 570, 575, 707, 787, 800], "frequencies_at_zone_boundary_cm-1": {"q = (0, 0, 1/2)": [62, 62, 64, 64, 95, 95, 107, 107, 114, 114, 121, 121, 129, 129, 140, 140, 159, 159, 166, 166, 178, 178, 192, 192, 215, 215, 227, 227, 239, 239, 248, 248, 275, 275, 290, 290, 305, 305, 326, 326, 388, 388, 408, 408, 426, 426, 435, 435, 508, 508, 527, 527, 548, 548, 571, 571, 706, 706, 793, 793], "q = (1/2, 1/2, 1/2)": [66, 66, 78, 78, 96, 96, 103, 103, 108, 108, 109, 109, 122, 122, 126, 126, 146, 146, 187, 187, 187, 187, 193, 193, 216, 216, 219, 219, 243, 243, 261, 261, 273, 273, 305, 305, 344, 344, 349, 349, 356, 356, 384, 384, 439, 439, 450, 450, 507, 507, 513, 513, 521, 521, 574, 574, 707, 707, 787, 787], "q = (1/2, 0, 0)": [73, 76, 80, 84, 85, 87, 95, 97, 103, 103, 106, 118, 135, 141, 146, 154, 158, 164, 164, 171, 171, 189, 200, 211, 215, 215, 220, 222, 241, 245, 250, 265, 273, 273, 287, 298, 308, 320, 332, 344, 366, 367, 393, 403, 434, 437, 452, 453, 524, 524, 533, 536, 553, 555, 562, 565, 717, 720, 785, 786], "q = (0, 1/2, 1/2)": [75, 75, 79, 79, 90, 90, 92, 92, 107, 107, 110, 110, 150, 150, 158, 158, 162, 162, 169, 169, 184, 184, 210, 210, 224, 224, 231, 231, 239, 239, 250, 250, 265, 265, 298, 298, 320, 320, 343, 343, 377, 377, 397, 397, 417, 417, 442, 442, 526, 526, 536, 536, 557, 557, 565, 565, 720, 720, 785, 785], "q = (1/2, 0, 1/2)": [76, 76, 81, 81, 92, 92, 99, 99, 104, 104, 116, 116, 132, 132, 147, 147, 150, 150, 163, 163, 183, 183, 200, 200, 213, 213, 224, 224, 248, 248, 257, 257, 272, 272, 295, 295, 322, 322, 331, 331, 371, 371, 390, 390, 444, 444, 449, 449, 516, 516, 525, 525, 555, 555, 562, 562, 714, 714, 787, 787], "q = (0, 1/2, 0)": [80, 80, 87, 87, 87, 87, 96, 96, 103, 103, 122, 122, 125, 125, 152, 152, 155, 155, 175, 175, 182, 182, 207, 207, 216, 216, 233, 233, 243, 243, 261, 261, 281, 281, 301, 301, 308, 308, 333, 333, 378, 378, 400, 400, 420, 420, 442, 442, 514, 514, 534, 534, 555, 555, 565, 565, 715, 715, 786, 786], "q = (1/2, 1/2, 0)": [84, 84, 84, 84, 92, 92, 98, 98, 103, 103, 109, 109, 122, 122, 126, 126, 158, 158, 178, 178, 187, 187, 198, 198, 219, 219, 224, 224, 252, 252, 266, 266, 294, 294, 303, 303, 325, 325, 343, 343, 364, 364, 377, 377, 442, 442, 447, 447, 508, 508, 516, 516, 545, 545, 566, 566, 713, 713, 784, 784]}, "dispersion_cm-1": {"(ζ, 0, 0)": {"ζ = 0": [0, 0, 0, 87, 94, 100, 104, 104, 110, 117, 118, 122, 126, 130, 141, 142, 149, 152, 154, 161, 178, 183, 201, 203, 210, 216, 226, 232, 235, 243, 243, 257, 263, 268, 276, 292, 303, 314, 348, 350, 365, 378, 406, 417, 422, 424, 438, 449, 502, 509, 511, 525, 526, 567, 570, 575, 701, 707, 787, 800], "ζ = 1/4*": [51, 58, 83, 87, 92, 95, 99, 102, 105, 105, 118, 123, 132, 135, 137, 143, 145, 159, 159, 160, 175, 185, 195, 215, 216, 221, 230, 232, 237, 238, 241, 266, 273, 276, 282, 301, 307, 312, 320, 339, 370, 380, 391, 409, 428, 441, 443, 448, 512, 515, 523, 531, 545, 562, 565, 570, 708, 709, 787, 795], "ζ = 1/2": [73, 76, 80, 84, 85, 87, 95, 97, 103, 103, 106, 118, 135, 141, 146, 154, 158, 164, 164, 171, 171, 189, 200, 211, 215, 215, 220, 222, 241, 245, 250, 265, 273, 273, 287, 298, 308, 320, 332, 344, 366, 367, 393, 403, 434, 437, 452, 453, 524, 524, 533, 536, 553, 555, 562, 565, 717, 720, 785, 786]}, "(0, ζ, 0)": {"ζ = 0": [0, 0, 0, 87, 94, 100, 102, 104, 110, 117, 118, 123, 126, 126, 141, 144, 152, 152, 154, 161, 178, 191, 202, 202, 206, 210, 226, 227, 232, 235, 247, 248, 268, 276, 292, 298, 305, 319, 348, 351, 363, 378, 394, 406, 417, 422, 440, 449, 502, 509, 521, 524, 530, 567, 570, 575, 699, 707, 787, 800], "ζ = 1/4*": [48, 51, 78, 88, 93, 96, 100, 106, 109, 114, 115, 116, 124, 128, 135, 142, 153, 157, 164, 171, 178, 190, 204, 208, 210, 215, 224, 236, 244, 245, 250, 261, 267, 270, 294, 305, 312, 317, 333, 349, 354, 385, 401, 410, 412, 417, 441, 447, 511, 516, 524, 525, 534, 567, 567, 573, 705, 711, 784, 797], "ζ = 1/2": [80, 80, 87, 87, 87, 87, 96, 96, 103, 103, 122, 122, 125, 125, 152, 152, 155, 155, 175, 175, 182, 182, 207, 207, 216, 216, 233, 233, 243, 243, 261, 261, 281, 281, 301, 301, 308, 308, 333, 333, 378, 378, 400, 400, 420, 420, 442, 442, 514, 514, 534, 534, 555, 555, 565, 565, 715, 715, 786, 786]}, "(0, 0, ζ)": {"ζ = 0": [0, 0, 0, 87, 94, 100, 104, 105, 110, 117, 118, 122, 126, 139, 141, 142, 145, 152, 154, 161, 178, 183, 201, 203, 209, 216, 226, 232, 235, 243, 245, 258, 263, 268, 276, 292, 304, 318, 348, 350, 365, 378, 406, 410, 417, 422, 438, 449, 503, 509, 511, 525, 530, 567, 570, 575, 701, 707, 787, 800], "ζ = 1/4*": [33, 35, 64, 82, 87, 97, 99, 101, 110, 119, 124, 125, 131, 137, 139, 143, 150, 154, 156, 165, 174, 182, 197, 202, 205, 220, 224, 235, 236, 240, 243, 254, 268, 273, 276, 296, 304, 314, 325, 348, 371, 390, 403, 415, 418, 423, 435, 446, 504, 510, 522, 527, 529, 563, 571, 573, 703, 707, 788, 798], "ζ = 1/2": [62, 62, 64, 64, 95, 95, 107, 107, 114, 114, 121, 121, 129, 129, 140, 140, 159, 159, 166, 166, 178, 178, 192, 192, 215, 215, 227, 227, 239, 239, 248, 248, 275, 275, 290, 290, 305, 305, 326, 326, 388, 388, 408, 408, 426, 426, 435, 435, 508, 508, 527, 527, 548, 548, 571, 571, 706, 706, 793, 793]}}, "density_of_states": {"bin_width_cm-1": 50, "percent_of_modes": [0, 12, 15, 11, 12, 9, 8, 6, 7, 0, 9, 5, 0, 0, 3, 3, 0]}, "mean_frequency_cm-1": 300, "mean_frequency_by_element_cm-1": {"Sr": 130, "Y": 207, "Ta": 179, "O": 393}, "debye_temperature_of_the_mean_frequency_K": 576, "widest_gap_cm-1": 124, "branch_groups": [{"branches": 48, "range_cm-1": [0, 453], "kinetic_energy_percent": {"O": 50, "Sr": 25, "Y": 12, "Ta": 12}}, {"branches": 8, "range_cm-1": [502, 575], "kinetic_energy_percent": {"O": 99}}, {"branches": 2, "range_cm-1": [699, 720], "kinetic_energy_percent": {"O": 96}}, {"branches": 2, "range_cm-1": [782, 800], "kinetic_energy_percent": {"O": 99}}], "zero_point_energy_meV_per_atom": 55.9, "vibrational_free_energy_meV_per_atom": {"50 K": 56, "100 K": 53, "200 K": 42, "298 K": 21, "600 K": -79, "1000 K": -269}, "vibrational_entropy_J_per_K_mol_atoms": {"50 K": 1.8, "100 K": 6.6, "200 K": 16.1, "298 K": 23.6, "600 K": 39.1, "1000 K": 51.4}, "isochoric_heat_capacity_J_per_K_mol_atoms": {"50 K": 4.1, "100 K": 10.1, "200 K": 17.1, "298 K": 20.4, "600 K": 23.6, "1000 K": 24.4}, "isochoric_specific_heat_at_298_K_J_per_g_K": 0.377, "mean_on_site_force_constant_N_per_m": {"Sr": 107, "Y": 263, "Ta": 473, "O": 177}, "rms_displacement_along_one_axis_at_298_K_Å": {"Sr": 0.087, "Y": 0.062, "Ta": 0.056, "O": 0.091}, "rms_displacement_along_one_axis_at_0_K_Å": {"Sr": 0.042, "Y": 0.033, "Ta": 0.027, "O": 0.06}, "rms_displacement_by_axis_at_298_K_Å": {"Sr": {"a": 0.085, "b": 0.088, "c": 0.087}, "Y": {"a": 0.063, "b": 0.062, "c": 0.064}, "Ta": {"a": 0.056, "b": 0.056, "c": 0.055}, "O": {"a": 0.088, "b": 0.092, "c": 0.091}}}, "structure": {"cell": {"a": 5.808, "b": 5.883, "c": 10.069, "beta": 125.03}, "sites": [["Sr", "4e", 0.258, 0.0362, 0.7497], ["Y", "2a", 0, 0, 0], ["Ta", "2d", 0.5, 0, 0.5], ["O", "4e", 0.1848, 0.0237, 0.2655], ["O", "4e", 0.2678, 0.6973, 0.041], ["O", "4e", 0.3502, 0.226, 0.0447]], "relaxed_in": "r²SCAN", "starting_structure": "a measured one from the Crystallography Open Database"}, "ground_state": {"method": "r²SCAN", "program": "dft", "energy_above_hull_meV_per_atom": 0, "magnetic_order": "none"}, "notes_on_the_results": {"notes": ["The optical frequencies at Γ are without the shift of the longitudinal modes, which takes none above the highest.", "The zone's boundary is listed only where a wave doubles the cell. The softest mode there has 34% of its kinetic energy on Sr, 32% on Ta, 18% on Y and 17% on O, and moves the atoms mostly along a."]}, "run_times": {"this_property": ["r²SCAN single point, 37 runs (20 atoms, 32 k-points): 18 to 24 s each on 4 vCPUs (AMD EPYC), summing to 13 min.", "r²SCAN single point, 108 runs (40 atoms, 16 k-points): 11 to 23 s each on 16 vCPUs, summing to 28 min.", "r²SCAN DFPT permittivity and Born charges with their ground state (20 atoms, 36 k-points, further k-points of its own for the field's response): 14 s on 16 vCPUs (Intel Xeon).", "phonopy, phonon spectrum and thermal properties from given force constants (20 atoms): 15 s on 4 vCPUs (Intel Xeon).", "phonopy, phonon density of states from given force constants (20 atoms): 5 s on 4 vCPUs (Intel Xeon).", "phonopy, phonon dispersion from given force constants (20 atoms): 2 s on 4 vCPUs (Intel Xeon).", "Together these used 8.3 vCPU-hours."]}}